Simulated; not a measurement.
{"formula": "SrB6", "space_group": "Pm-3m", "property": "relaxed structure and ground state", "method": {"name": "PBE0", "program": "dft", "in_general": "The crystal is relaxed with density functional theory in a plane-wave PAW code, using PBE0, a hybrid functional with a quarter of exact exchange, with spin. DFT starts from a learned potential's guess (PET-MAD or PET-OMat) where that lies near the starting structure, and from the starting structure too where the guess goes far. A few collinear magnetic orders are tried wherever a moment survives, and the relaxation keeps the starting symmetry unless such an order lowers it. All this is at 0 K, for perfectly ordered crystals, without zero-point energy, spin–orbit coupling, a Hubbard U or long-range dispersion forces. Here r²SCAN relaxes each crystal first and searches its magnetic orders. PBE0 then relaxes it again on a coarser k-mesh, and its energy is corrected to the usual mesh by the change that r²SCAN shows between the two. In HSE06, where we tested it, that leaves an error of about 2 meV per atom in an insulator, and up to 20 in a metal. Where both functionals give a crystal no moments and a gap of over 0.15 eV, and r²SCAN shows that the coarser mesh displaces its structure, that is corrected in the same way."}, "caution": "Some of these results are doubtful; see the notes after them.", "structure": {"cell": {"a": 4.182}, "sites": [["Sr", "1a", 0, 0, 0], ["B", "6f", 0.204, 0.5, 0.5]], "relaxed_in": "PBE0", "starting_structure": "a measured one from the Crystallography Open Database", "before_relaxation": {"space_group": "Pm-3m", "cell": {"a": 4.19}, "sites": [["Sr", "1a", 0, 0, 0], ["B", "6f", 0.207, 0.5, 0.5]]}}, "values": {"volume_Å3_per_atom": 10.45, "density_g_per_cm3": 3.46, "formation_energy_eV_per_atom": -0.484, "band_gap_eV": 1.08, "least_direct_gap_eV": 1.08, "magnetic_order": "none"}, "measured": ["Measured at an unlisted temperature: a = 4.190 Å (Wyckoff, The Structure of Crystals, supplement to the second edition, 1935; COD 5910016). Cells that old were often given in kX units, and so may be 0.2% too short. The relaxed volume is 0.6% smaller. In the measured cell, the relaxed fractional coordinates put every atom within 0.02 Å of its measured place."], "notes_on_the_results": {"notes": ["Relaxed SrB₆: space group Pm-3m, 7 atoms in the primitive cell, 10.45 Å³ per atom, 3.46 g/cm³", "Neighbours: Sr has 24 B at 3.08 Å. B has 5 B (1 at 1.71 and 4 at 1.75 Å) and 4 Sr at 3.08 Å.", "Formation energy: −0.484 eV per atom, from fcc Sr (space group Fm-3m) and α-rhombohedral B (space group R-3m).", "Magnetism: no moments.", "r²SCAN had relaxed the crystal to 10.50 Å³ per atom.", "Band gap (PBE0): 1.08 eV, direct, at X. On this structure r²SCAN has no gap. PBE0 is meant for wide gaps. In our tests, those that it put under 5 eV were 0.5 eV too wide on average, though ZnO's and AgCl's were a little too narrow."], "on_the_method": {"caveats": ["On this structure r²SCAN has no gap. PBE0 is meant for wide gaps. In our tests, those that it put under 5 eV were 0.5 eV too wide on average, though ZnO's and AgCl's were a little too narrow."]}}, "run_times": {"this_calculation": ["The learned potential PET-MAD, first guess at the structure, which DFT may not use (7 atoms): 11 s on 4 vCPUs (Intel Xeon).", "r²SCAN single point, 9 runs (7 atoms): from 3 s (256 k-points, light settings) to 12 s (256 k-points, spin-polarised, light settings) on 4 vCPUs, summing to 41 s.", "r²SCAN relaxation (7 atoms, 500 k-points, 7 steps): 5 s on 4 vCPUs (Intel Xeon 6975P-C).", "PBE0 relaxation (7 atoms, 108 k-points, 4 steps): 18 s on 16 vCPUs (Intel Xeon).", "r²SCAN single point with band energies, 4 runs (7 atoms, 686 k-points): from 3 s (bands at 10 k-points) to 6 s (bands at 338 k-points) on 4 vCPUs (AMD EPYC), summing to 16 s.", "PBE0 single point (7 atoms, 256 k-points): 10 s on 16 vCPUs (AMD EPYC).", "Together these used 12 vCPU-minutes."]}}